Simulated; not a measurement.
{"formula": "Hg(OH)F", "space_group": "P2_12_12_1", "property": "Pockels effect", "method": {"name": "r²SCAN perturbation theory for χ⁽²⁾, the Raman tensors, the Born charges and the vibrations at Γ, in a clamped cell at 0 K and at low optical frequency", "program": "The DFT code, with our own scripts for combining those by Veithen, Gonze and Ghosez's formula", "known_error": "The error of these figures isn't known, since our tests against measurement counted no such run."}, "notes": ["The groups that contain hydrogen are held in one orientation here. In a real crystal such groups often turn or are disordered, which can average their share of the effect away.", "The values leave out spin–orbit coupling.", "The remaining notes are on the crystal's structure and ground state.", "The gap in r²SCAN is typically 20 to 30% too narrow, by our tests."], "caution": "Some of these results are doubtful; see the notes after them.", "structure": {"cell": {"a": 4.945, "b": 5.969, "c": 6.921}, "sites": [["Hg", "4a", 0.2463, 0.0039, 0.1386], ["O", "4a", 0.0361, 0.9023, 0.3891], ["H", "4a", 0.1397, 0.4893, 0.1081], ["F", "4a", 0.0957, 0.392, 0.6109]], "relaxed_in": "r²SCAN", "starting_structure": "a measured one from the Crystallography Open Database"}, "values": {"largest_r_pm_per_V": null, "largest_n3r_pm_per_V": null, "largest_n3r_over_the_permittivity_along_the_field_pm_per_V": null}, "ground_state": {"method": "r²SCAN", "program": "dft", "energy_above_hull_meV_per_atom": 0, "magnetic_order": "none"}, "notes_on_the_results": {"notes": ["This run failed a check, so its figures are only in these notes, as calculated, and aren't given as values. Most of the result comes from the ions, and a proton lies in a short hydrogen bond. Harmonic vibrations describe such a bond poorly, since they leave out the proton's zero-point motion and tunnelling.", "The electrons' response keeps r²SCAN's own gap, which is about 1.7 eV on its k-mesh, though a mesh can miss the band edges. The cell is clamped, as above its acoustic resonances, so the part that a piezoelectric strain adds is left out.", "r in pm/V, with its electrons' and its ions' parts in brackets, and x, y and z along a, b and c: r₄₁ = −0.83 (−0.25, −0.58), r₅₂ = −0.27 (−0.24, −0.03), r₆₃ = −0.24 (−0.29, +0.05), and symmetry gives the rest.", "The largest coefficient for any polarisation of the light and direction of the field is 0.83 pm/V, for light polarised at θ = 45° from z and φ = 90° from x, and a field along a. The clamped permittivity along that field is 10.1.", "Of that coefficient, taken as positive, the electrons give +0.25 pm/V and the ions +0.58. The ions' largest parts come from the vibrations at 147 cm⁻¹ (+0.35 pm/V, with its kinetic energy 55% on Hg and 38% on F), 175 cm⁻¹ (+0.21 pm/V, with 73% on F, 16% on O and 11% on Hg) and 301 cm⁻¹ (+0.13 pm/V, with 80% on O and 12% on F).", "The electrons' refractive index n at low frequency is 1.807 for light polarised along a, 1.781 along b and 1.960 along c. A field E changes the refractive index n by −n³rE/2.", "The product n³r reaches 5.42 pm/V, for about the same light and field as r.", "The ratio of n³r to the clamped permittivity along the field reaches 0.54 pm/V, for about the same light and field as r.", "A proton lies in a short hydrogen bond, which harmonic vibrations describe poorly, so the ions' part is rough."]}, "run_times": {"this_property": ["r²SCAN DFPT Raman tensors and χ⁽²⁾ with their ground state (16 atoms, 80 k-points, 150-point k-mesh for the density and further k-points of its own for the field's response): 98 s on 16 vCPUs (AMD EPYC).", "r²SCAN DFPT Γ-point phonons, permittivity and Born charges with their ground state (16 atoms, 72 k-points, further k-points of its own for the field's response): 1.9 min on 16 vCPUs (Intel Xeon).", "Together these used 57 vCPU-minutes."]}}